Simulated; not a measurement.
{"formula": "GeSi2As3", "space_group": "C2/m", "property": "self-trapping of a carrier as a small polaron", "of": {"carrier": "hole"}, "method": {"name": "r²SCAN+rVV10 supercell at one k-point, searched from several distortions in PBEsol, with the carrier's self-interaction avoided by taking its energy from an orbital of the distorted, neutral cell and its forces from a run with a twentieth of it", "program": "VASP 6.6.1, with our DFT code for the permittivities", "known_error": "In 34 cases in oxides and halides, of which only three were free holes, it agreed with measurement on whether a carrier traps itself."}, "notes": ["Only a few of the crystal's bonds and sites were distorted, so a trap elsewhere isn't ruled out."], "caution": "The crystal's structure or ground state is in some doubt; see the notes after the results.", "structure": {"cell": {"a": 16.132, "b": 3.707, "c": 9.63, "beta": 105.05}, "sites": [["Ge", "4i", 0.0682, 0, 0.0923], ["Si", "4i", 0.262, 0, 0.7066], ["Si", "4i", 0.3683, 0, 0.582], ["As", "4i", 0.0388, 0, 0.3325], ["As", "4i", 0.3344, 0, 0.3269], ["As", "4i", 0.3426, 0, 0.9507]], "relaxed_in": "r²SCAN+rVV10", "starting_structure": "a calculated one from the Open Quantum Materials Database"}, "values": {"trapping_energy_eV": 0.0}, "ground_state": {"method": "r²SCAN+rVV10", "program": "our DFT code", "energy_above_hull_meV_per_atom": 0, "magnetic_order": "none"}, "notes_on_the_results": {"notes": ["The supercell has 48 atoms, and its images lie 9.8 Å apart. In that cell, at one mean-value k-point, away from Γ, VASP relaxed seven starting distortions with PBEsol, in which none bound the hole, and then the likeliest of them with r²SCAN+rVV10. In r²SCAN+rVV10, at that k-point, the undistorted cell's highest filled orbital is 68% on As, 25% on Si and 6% on Ge, counting only what lies within spheres about the atoms.", "No self-trapped hole was found. From the likeliest starting structure it spread too far to count as localised in both functionals, even when the forces that it exerts on the atoms were artificially increased. So the trapping energy is given as 0. A large polaron, wider than the cell, isn't ruled out.", "A starting distortion around a single atom was calculated for As and Ge, and for no other element. A lower state may have been missed, since the starting structures covered two of the three sites of As and none of the two sites of Si.", "The remaining notes are on the crystal's structure and ground state.", "At its size, the gap in r²SCAN+rVV10 is typically 20 to 40% too narrow, by our tests, and can be under half the real one."]}, "run_times": {"this_property": ["Our DFT code, r²SCAN single point, 2 runs (12 atoms): 7 s (36 k-points) and 13 s (144 k-points) on 4 vCPUs (AMD EPYC).", "Our DFT code, r²SCAN single point with band energies (12 atoms, 36 k-points, bands at 90 k-points): 5 s on 16 vCPUs (AMD EPYC).", "Our DFT code, r²SCAN single point with band energies, 2 runs (12 atoms, 36 k-points): 13 s (bands at 32 k-points) and 16 s (bands at 45 k-points) on 4 vCPUs (AMD EPYC).", "Our DFT code, r²SCAN DFPT Γ-point phonons, permittivity and Born charges with their ground state (12 atoms, 96 k-points, further k-points of its own for the field's response): 1.9 min on 16 vCPUs (AMD EPYC)."]}}